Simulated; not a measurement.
{"formula": "GaCr3HfSe8", "space_group": "R3m", "property": "refractive index and optical absorption", "method": {"name": "r²SCAN by independent particles, moved to HSE06's gap, without excitons, local fields, phonons or spin–orbit coupling", "program": "dft", "known_error": "We have no test on magnets, and in our tests on 54 other crystals with direct gaps over 1.2 eV, it missed the refractive index measured below the gap by 3% on average."}, "notes": ["In a magnet one shift for all transitions is crude, and those within an ion's own shell, which colour many such crystals, are missing.", "Spin–orbit coupling, which is left out, narrows the band gap by an estimated 0.13 eV, and may move the onsets by as much.", "HSE06 can open a false gap in a magnetic chalcogenide, pnictide or intermetallic compound of V, Cr, Fe, Co or Ni that is really a metal, or make a real gap far too wide: in one of our tests three times the measured one.", "The onsets share the error of HSE06's gap. In our tests on 44 magnetic insulators of 3d metals, HSE06 missed the measured gap, mostly an edge of absorption, by 0.7 eV on average, and was usually too wide.", "The remaining notes are on the crystal's structure and ground state.", "With spin–orbit coupling a gap in r²SCAN is usually too narrow, so it needn't be nearer the real one than the gap without.", "r²SCAN can choose the wrong magnetic order, or give one to a crystal that really has none."], "caution": "Some of these results are doubtful; see the notes after them.", "structure": {"cell": {"a": 7.465, "c": 18.258}, "sites": [["Ga", "3a", 0, 0, 0], ["Cr", "9b", 0.1586, 0.8414, 0.4594], ["Hf", "3a", 0, 0, 0.6058], ["Se", "3a", 0, 0, 0.3826], ["Se", "3a", 0, 0, 0.8662], ["Se", "9b", 0.1557, 0.8443, 0.7123], ["Se", "9b", 0.1647, 0.8353, 0.2012]], "relaxed_in": "r²SCAN", "starting_structure": "a guess, made by putting other elements into another crystal's structure, and relaxing or resizing it with learned potentials"}, "values": {"refractive_index_at_long_wavelengths": 3.11, "electronic_permittivity": 9.68, "refractive_index_at_589_nm": 3.72, "refractive_index_at_589_nm_by_polarisation": {"across c": 3.64, "along c": 3.9}, "birefringence_at_long_wavelengths": 0.056, "birefringence_at_589_nm": 0.264, "abbe_number": null, "onset_of_direct_absorption_at_1_per_μm_eV": 1.12, "onset_above_band_gap_eV": 0.07, "onset_of_direct_absorption_at_10_per_μm_eV": 1.78, "direct_absorption_at_589_nm_per_μm": 17, "efficiency_of_an_ideal_solar_cell_0.5_μm_thick_by_direct_absorption_percent": 27.5}, "ground_state": {"method": "r²SCAN", "program": "dft", "energy_above_hull_meV_per_atom": 8, "magnetic_order": "antiferromagnetic"}, "notes_on_the_results": {"notes": ["Every transition is moved up by 0.33 eV, which makes the least direct gap 1.05 eV, as in HSE06. That is also its band gap.", "The transition across r²SCAN's least direct gap is weak: its Kane energy 2|p|²/m is 0.98 eV, as a mean over polarisations (1.5 across c and 0.00 along c). That is summed over the 2 transitions within about 0.03 eV of the lowest. The first transition at that point whose mean Kane energy is 1 eV or more lies 1.51 eV higher.", "Some polarisation reaches 1 per μm at 1.09 eV, and at 1.56 eV all of them do, a spread of 0.47 eV. By axis, it is first reached at 1.09 eV across c and 1.56 eV along c. In between, the strongest absorption falls back to 1.6 per μm, at 1.40 eV.", "Up to 8 eV, the mean ε₂, smoothed by 0.1 eV, has a peak of 10 at 3.4 eV.", "Light of 589 nm lies above the direct gap, so the index there is the real part of a complex one, which we haven't tested and which can change fast with the wavelength. The mean index rises by 0.0169 from 656 to 486 nm, for an Abbe number of 160.2, which doesn't count, since the crystal absorbs at or near those wavelengths.", "Sunlight (AM1.5G) offers 45.6 mA/cm² above the band gap of 1.05 eV, of which a film 500 nm thick on a mirror, with no reflection at its front, absorbs 39.4. With only the radiative loss of a perfect absorber with that gap, a film's efficiency would be 27.5%.", "The remaining notes are on the crystal's structure and ground state.", "The ground state's band edges weren't searched for again with spin–orbit coupling, so its gap with that may be too wide.", "Without a U, the gap in r²SCAN of a compound with moments on an open d shell can be several times too narrow."]}, "run_times": {"this_property": ["HSE06 single point with band energies (26 atoms, 16 k-points, bands at 3 k-points, spin-polarised): 1.8 min on 32 vCPUs (AMD EPYC).", "PBEsol+U single point, 6 runs (26 atoms, 4 k-points, spin-polarised): 15 to 27 s each on 4 vCPUs (AMD EPYC), summing to 2.0 min.", "PBEsol+U search for the lowest filling of the orbitals (26 atoms, 4 k-points, spin-polarised, light settings): 14 s on 4 vCPUs (AMD EPYC).", "HSE06 single point with band energies (26 atoms, 16 k-points, bands at 3 k-points, spin-polarised): 6.8 min on 32 vCPUs (AMD EPYC).", "r²SCAN single point with independent-particle optics, 2 runs (26 atoms, 64 k-points, spin-polarised): 64 s (1 k-point for the optics, 78 empty bands) and 76 min (150 empty bands, k·p interpolation between the k-points) on 16 vCPUs (AMD EPYC).", "Together these used 25 vCPU-hours."]}}